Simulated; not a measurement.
{"formula": "Cs2TiO(P2O7)", "space_group": "Pnma", "property": "relaxed structure and formation energy", "method": {"name": "r²SCAN", "program": "dft", "known_error": "On oxides and halides in our tests, it missed measured formation enthalpies by 0.07 eV per atom and volumes by 1% on average. Its competing phases and elements may have used any of our builds. Put on one zero, their energies agreed within 0.13 meV per atom in nine of ten, but about one magnetic run in fifty ended in another state."}, "notes": ["A learned potential took the relaxation's first steps, and DFT finished it. No distortion of lower symmetry was looked for, except any that an order of spins or orbitals brings, so the crystal may be unstable against one.", "The hull is built from a list of measured and predicted phases of these elements, in the same method. Most of those were relaxed by a learned potential and then loosely by DFT, which in a few left the potential's cell as it was.", "In our tests the cohesive energies of 22 transition metals missed by 0.4 eV per atom on average, and a compound carries its elements' errors in proportion.", "A label such as Cs1 counts that element's sites, in the structure's order.", "The formation energy is relative to bcc Cs, ω-Ti (lower in r²SCAN than its usual form), black P (measured enthalpies usually start from red P or else from white P, which lies higher) and O₂ molecules.", "In a wide-gap oxide of Ti, V, Nb, Ta, Mo or W, the gap in r²SCAN is typically 0 to 15% below the measured edge of absorption, by our tests."], "structure": {"cell": {"a": 13.484, "b": 7.284, "c": 9.622}, "sites": [["Cs", "4c", 0.0907, 0.25, 0.126], ["Cs", "4c", 0.3963, 0.25, 0.9074], ["Ti", "4c", 0.2899, 0.25, 0.4786], ["P", "8d", 0.1555, 0.0472, 0.7247], ["O", "4c", 0.1548, 0.25, 0.7947], ["O", "4c", 0.4033, 0.25, 0.5423], ["O", "8d", 0.0525, 0.517, 0.6997], ["O", "8d", 0.2161, 0.5624, 0.8308], ["O", "8d", 0.2173, 0.0649, 0.5913]], "relaxed_in": "r²SCAN", "before_relaxation": {"source": "a calculated one from the Materials Project", "space_group": "Pnma", "cell": {"a": 13.82, "b": 7.379, "c": 9.647}, "sites": [["Cs", "4c", 0.0842, 0.25, 0.1273], ["Cs", "4c", 0.3974, 0.25, 0.9085], ["Ti", "4c", 0.2913, 0.25, 0.483], ["P", "8d", 0.1537, 0.0482, 0.7255], ["O", "4c", 0.1516, 0.25, 0.797], ["O", "4c", 0.4023, 0.25, 0.5517], ["O", "8d", 0.0528, 0.5145, 0.6949], ["O", "8d", 0.2099, 0.5622, 0.8352], ["O", "8d", 0.218, 0.0661, 0.5947]]}}, "values": {"formation_energy_eV_per_atom": -2.674, "energy_above_hull_meV_per_atom": 8, "cohesive_energy_eV_per_atom": 5.41, "band_gap_eV": 4.14, "gap_is_direct": false, "least_direct_gap_eV": 4.17, "density_g_per_cm3": 3.54, "volume_Å3_per_atom": 18.17, "magnetic_order": "none", "dimensions_of_bonding": 3, "is_polar": false, "nearest_neighbours_Å": {"P–O": 1.49, "Ti–O": 1.65, "Cs–O": 3.0}, "neighbours": {"Cs1": "10 O at 3.00 to 3.73 Å [2 more O at 4.01 Å]", "Cs2": "10 O at 3.05 to 3.51 Å [3 more O at 3.99 to 4.11 Å]", "Ti": "5 O (1 at 1.65, 2 at 1.97 and 2 at 1.99 Å) [TiO₅ square pyramid]", "P": "4 O at 1.49 to 1.62 Å", "O1": "2 P at 1.62 Å (131° apart) and 2 Cs at 3.30 and 3.43 Å", "O2": "1 Ti at 1.65 Å and 4 Cs (1 at 3.00, 1 at 3.51 and 2 at 3.73 Å)", "O3": "1 P at 1.49 Å and 3 Cs (1 at 3.05, 1 at 3.07 and 1 at 3.36 Å)", "O4 and O5": "1 P at 1.53 to 1.54 Å, 1 Ti at 1.97 to 1.99 Å (P–O–Ti 141 to 145°) and 2 Cs at 3.28 to 3.54 Å"}, "shortest_distances_of_other_pairs_Å": {"Cs–P": 3.81}, "lowest_mixture_of_other_formulas": [{"formula": "CsTiO(PO4)", "space_group": "Pna2_1", "share_of_atoms": 0.615, "formation_energy_eV_per_atom": -2.825, "structure_is_by_analogy": true}, {"formula": "CsPO3", "space_group": "P2_1/c", "share_of_atoms": 0.385, "formation_energy_eV_per_atom": -2.452, "structure_is_from": "the Materials Project"}], "energy_above_that_mixture_meV_per_atom": 8}, "measured": ["Measured: volume 17.80 Å³/atom (293 K, diffraction)."], "notes_on_the_results": {"notes": ["Through its 5 O, Ti shares corners with 4 P. Through its 4 O, P shares corners with 2 Ti and 1 P (P–O–P 131°). That count leaves out Cs.", "Another structure of this formula, a measured one (COD 1008552) in space group P2_12_12_1, lies 3 meV per atom below the crystal, which counts as a tie, and has nearly the same volume.", "The relaxed crystal is itself among the listed phases, one from the Materials Project, and the Materials Project or the COD lists a sample in its space group.", "No moments survive from a start with parallel spins.", "The band gap is indirect, from the zone-boundary point k = (0, 0.5, 0.5) to Γ. The least direct gap lies at Γ. Here k is in the reciprocal axes of the conventional cell."]}, "run_times": {"relaxation_and_ground_state": ["The learned potential PET-MAD, first guess at the structure, which DFT may not use (52 atoms): 20 s on 4 vCPUs (AMD EPYC).", "r²SCAN single point, 2 runs (52 atoms): 16 s (12 k-points, spin-polarised) and 38 s (54 k-points) on 16 vCPUs (Intel Xeon).", "r²SCAN relaxation (52 atoms, 12 k-points, 8 steps): 16 s on 16 vCPUs (AMD EPYC).", "r²SCAN single point with band energies, 4 runs (52 atoms, 12 k-points): from 18 s (bands at 8 k-points) to 26 s (bands at 50 k-points) on 16 vCPUs, summing to 87 s.", "Together these used 43 vCPU-minutes."]}}